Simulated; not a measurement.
{"formula": "K2MoCl4F2", "space_group": "P-1", "property": "refractive index and optical absorption", "method": {"name": "r²SCAN+U by independent particles, moved to HSE06's gap, without excitons, local fields, phonons or spin–orbit coupling", "program": "dft", "known_error": "We have no test on magnets, and in our tests on 54 other crystals with direct gaps over 1.2 eV, it missed the refractive index measured below the gap by 3% on average."}, "notes": ["In a magnet one shift for all transitions is crude, and those within an ion's own shell, which colour many such crystals, are missing.", "The onsets share the error of HSE06's gap. In our one test on a magnet of a 4d or 5d metal HSE06's gap was about 2 eV wider than the measured one, and in 44 magnetic insulators of 3d metals it missed by 0.7 eV on average.", "The remaining notes are on the crystal's structure and ground state.", "The gap in r²SCAN+U may be too narrow, but a U on Mo or W can also open a gap in a crystal that is really a metal.", "r²SCAN+U can choose the wrong magnetic order, or give one to a crystal that really has none.", "With a U, an order of the d orbitals can distort a crystal far more than it really does."], "caution": "Some of these results are doubtful; see the notes after them.", "values": {"refractive_index_at_long_wavelengths": 1.79, "electronic_permittivity": 3.2, "refractive_index_at_589_nm": 1.84, "refractive_index_at_589_nm_by_polarisation": {"at 40° from c": 1.76, "at 39° from a": 1.85, "at 35° from b": 1.92}, "birefringence_at_long_wavelengths": 0.191, "birefringence_at_589_nm": 0.162, "abbe_number": null, "onset_of_direct_absorption_at_1_per_μm_eV": 1.99, "onset_above_band_gap_eV": 0.03, "onset_of_direct_absorption_at_10_per_μm_eV": 4.02, "direct_absorption_at_589_nm_per_μm": 1.6, "efficiency_of_an_ideal_solar_cell_0.5_μm_thick_by_direct_absorption_percent": 11.8}, "structure": {"cell": {"a": 5.614, "b": 6.421, "c": 6.46, "alpha": 66.29, "beta": 78.23, "gamma": 84.88}, "sites": [["K", "2i", 0.338, 0.2873, 0.371], ["Mo", "1a", 0, 0, 0], ["Cl", "2i", 0.1947, 0.8152, 0.3363], ["Cl", "2i", 0.2127, 0.3444, 0.8907], ["F", "2i", 0.2608, 0.9077, 0.8063]], "relaxed_in": "r²SCAN+U (U = 2.7 eV on Mo)", "starting_structure": "a calculated one from the Alexandria database"}, "ground_state": {"method": "r²SCAN+U", "program": "dft", "energy_above_hull_meV_per_atom": 10, "magnetic_order": "antiferromagnetic"}, "notes_on_the_results": {"notes": ["Every transition is moved up by 0.29 eV, which makes the least direct gap 1.99 eV, as in HSE06. The band gap in HSE06 is 1.96 eV, and without phonons nothing is absorbed between the two.", "The transition across r²SCAN+U's least direct gap is weak: its Kane energy 2|p|²/m is 0.03 eV, as a mean over polarisations. No transition at that point up to 3.0 eV higher has a mean Kane energy of 1 eV.", "Some polarisation reaches 1 per μm at 1.99 eV, but from 2.24 to 2.77 eV none does, and only at 3.67 eV do they all. The first polarisation lies at 37° from a and the last at 26° from c, 73° apart. In between, the strongest absorption falls back to 0.00 per μm, at 2.70 eV.", "Up to 9 eV, the mean ε₂, smoothed by 0.1 eV, has 6 peaks, of which the lowest in energy and the most prominent are 0.74 at 3.1 eV, 3.2 at 6.5 eV, 2.8 at 7.1 eV and 1.8 at 8.4 eV.", "Light of 589 nm lies above the direct gap, so the index there is the real part of a complex one, which we haven't tested and which can change fast with the wavelength. The mean index rises by 0.0088 from 656 to 486 nm, for an Abbe number of 95.6, which doesn't count, since the crystal absorbs at or near those wavelengths.", "Sunlight (AM1.5G) offers 15.6 mA/cm² above the band gap of 1.96 eV, of which a film 500 nm thick on a mirror, with no reflection at its front, absorbs 7.8. With only the radiative loss of a perfect absorber with that gap, a film's efficiency would be 11.8%.", "A weaker band lies below the main absorption, and the onset at 1 per μm may be either's.", "The remaining notes are on the crystal's structure and ground state.", "The crystal's relaxation began in space group C2/m with 9 atoms in the primitive cell, and didn't keep that symmetry."]}, "run_times": {"this_property": ["HSE06 single point with band energies, 2 runs (18 atoms, 24 k-points, bands at 8 k-points, spin-polarised): 76 to 90 s each on 16 vCPUs (Intel Xeon).", "PBEsol+U single point, 2 runs (18 atoms, 9 k-points, spin-polarised): 15 to 18 s each on 4 vCPUs (Intel Xeon).", "PBEsol+U search for the lowest filling of the orbitals (18 atoms, 9 k-points, spin-polarised, light settings): 6.3 min on 4 vCPUs (Intel Xeon).", "r²SCAN+U single point with independent-particle optics (18 atoms, 108 k-points, 162 bands, k·p interpolation between the k-points, spin-polarised): 87 s on 16 vCPUs (Intel Xeon).", "r²SCAN+U single point with independent-particle optics (18 atoms, 108 k-points, 1 k-point for the optics, 41 empty bands, spin-polarised): 76 s on 16 vCPUs (Intel Xeon).", "Together these used 1.9 vCPU-hours."]}}